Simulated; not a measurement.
{"formula": "C16H19OP", "space_group": "Pc", "property": "electric field gradients and quadrupole couplings", "method": {"name": "r²SCAN+rVV10", "program": "dft", "known_error": "In our tests on 74 crystals, 83 quadrupole couplings of various elements lay typically 10% from the measured ones, and within 25% four times in five, though small ones can be far off."}, "notes": ["The gradients are for atoms at rest. Vzz is the tensor's principal value of largest size. A coupling is the size of eQVzz/h, for the isotope's tabulated quadrupole moment Q (Stone, IAEA, INDC(NDS)-0833, 2021). A site's number counts its element's sites in the structure's order.", "Our tests had no ²H. Where water or a CH₃, NH₃ or NH₄ group turns, a measured coupling is an average, and can be far smaller.", "The remaining notes are on the crystal's structure and ground state.", "In a crystal of molecules, the gap in r²SCAN+rVV10 was typically 35 to 45% narrower than by G₀W₀ in our tests."], "caution": "Some of these results are doubtful; see the notes after them.", "values": {"sites": {"C1": {"Vzz_1e21_V_per_m2": 3.14, "asymmetry": 0.07}, "C2": {"Vzz_1e21_V_per_m2": 0.37, "asymmetry": 0.49}, "C3": {"Vzz_1e21_V_per_m2": -0.67, "asymmetry": 0.94}, "C4": {"Vzz_1e21_V_per_m2": 3.03, "asymmetry": 0.13}, "C5": {"Vzz_1e21_V_per_m2": 3.18, "asymmetry": 0.07}, "C6": {"Vzz_1e21_V_per_m2": 3.09, "asymmetry": 0.09}, "C7": {"Vzz_1e21_V_per_m2": 2.41, "asymmetry": 0.29}, "C8": {"Vzz_1e21_V_per_m2": 3.13, "asymmetry": 0.09}, "C9": {"Vzz_1e21_V_per_m2": 3.21, "asymmetry": 0.08}, "C10": {"Vzz_1e21_V_per_m2": 3.49, "asymmetry": 0.02}, "C11": {"Vzz_1e21_V_per_m2": 2.42, "asymmetry": 0.28}, "C12": {"Vzz_1e21_V_per_m2": 3.01, "asymmetry": 0.13}, "C13": {"Vzz_1e21_V_per_m2": 3.12, "asymmetry": 0.09}, "C14": {"Vzz_1e21_V_per_m2": -0.45, "asymmetry": 0.64}, "C15": {"Vzz_1e21_V_per_m2": 1.06, "asymmetry": 0.55}, "C16": {"Vzz_1e21_V_per_m2": 3.34, "asymmetry": 0.08}, "H1": {"Vzz_1e21_V_per_m2": 2.72, "asymmetry": 0.02, "isotope": "2H", "quadrupole_coupling_size_MHz": 0.188, "highest_NQR_line_MHz": 0.142}, "H2": {"Vzz_1e21_V_per_m2": 2.78, "asymmetry": 0.03, "isotope": "2H", "quadrupole_coupling_size_MHz": 0.192, "highest_NQR_line_MHz": 0.146}, "H3": {"Vzz_1e21_V_per_m2": 2.88, "asymmetry": 0.06, "isotope": "2H", "quadrupole_coupling_size_MHz": 0.199, "highest_NQR_line_MHz": 0.152}, "H4": {"Vzz_1e21_V_per_m2": 2.85, "asymmetry": 0.01, "isotope": "2H", "quadrupole_coupling_size_MHz": 0.197, "highest_NQR_line_MHz": 0.148}, "H5": {"Vzz_1e21_V_per_m2": 2.77, "asymmetry": 0.02, "isotope": "2H", "quadrupole_coupling_size_MHz": 0.192, "highest_NQR_line_MHz": 0.145}, "H6": {"Vzz_1e21_V_per_m2": 2.86, "asymmetry": 0.05, "isotope": "2H", "quadrupole_coupling_size_MHz": 0.198, "highest_NQR_line_MHz": 0.151}, "H7": {"Vzz_1e21_V_per_m2": 2.77, "asymmetry": 0.08, "isotope": "2H", "quadrupole_coupling_size_MHz": 0.191, "highest_NQR_line_MHz": 0.147}, "H8": {"Vzz_1e21_V_per_m2": 2.85, "asymmetry": 0.05, "isotope": "2H", "quadrupole_coupling_size_MHz": 0.197, "highest_NQR_line_MHz": 0.15}, "H9": {"Vzz_1e21_V_per_m2": 2.84, "asymmetry": 0.05, "isotope": "2H", "quadrupole_coupling_size_MHz": 0.196, "highest_NQR_line_MHz": 0.15}, "H10": {"Vzz_1e21_V_per_m2": 2.76, "asymmetry": 0.06, "isotope": "2H", "quadrupole_coupling_size_MHz": 0.191, "highest_NQR_line_MHz": 0.146}, "H11": {"Vzz_1e21_V_per_m2": 2.87, "asymmetry": 0.06, "isotope": "2H", "quadrupole_coupling_size_MHz": 0.199, "highest_NQR_line_MHz": 0.152}, "H12": {"Vzz_1e21_V_per_m2": 2.73, "asymmetry": 0.08, "isotope": "2H", "quadrupole_coupling_size_MHz": 0.189, "highest_NQR_line_MHz": 0.145}, "H13": {"Vzz_1e21_V_per_m2": 2.63, "asymmetry": 0.02, "isotope": "2H", "quadrupole_coupling_size_MHz": 0.182, "highest_NQR_line_MHz": 0.137}, "H14": {"Vzz_1e21_V_per_m2": 2.71, "asymmetry": 0.03, "isotope": "2H", "quadrupole_coupling_size_MHz": 0.187, "highest_NQR_line_MHz": 0.142}, "H15": {"Vzz_1e21_V_per_m2": 2.85, "asymmetry": 0.05, "isotope": "2H", "quadrupole_coupling_size_MHz": 0.197, "highest_NQR_line_MHz": 0.15}, "H16": {"Vzz_1e21_V_per_m2": 2.78, "asymmetry": 0.04, "isotope": "2H", "quadrupole_coupling_size_MHz": 0.192, "highest_NQR_line_MHz": 0.146}, "H17": {"Vzz_1e21_V_per_m2": 2.76, "asymmetry": 0.03, "isotope": "2H", "quadrupole_coupling_size_MHz": 0.19, "highest_NQR_line_MHz": 0.144}, "H18": {"Vzz_1e21_V_per_m2": 2.85, "asymmetry": 0.05, "isotope": "2H", "quadrupole_coupling_size_MHz": 0.197, "highest_NQR_line_MHz": 0.15}, "H19": {"Vzz_1e21_V_per_m2": 2.74, "asymmetry": 0.03, "isotope": "2H", "quadrupole_coupling_size_MHz": 0.189, "highest_NQR_line_MHz": 0.143}, "P": {"Vzz_1e21_V_per_m2": -1.64, "asymmetry": 0.3}, "O": {"Vzz_1e21_V_per_m2": 8.53, "asymmetry": 0.04, "Vzz_axis": "towards a neighbouring P", "isotope": "17O", "quadrupole_coupling_size_MHz": 5.28, "highest_NQR_line_MHz": 1.58}}}, "structure": {"cell": {"a": 7.93, "b": 5.897, "c": 15.984, "beta": 116.26}, "sites": [["C", "2a", 0, 0.004, 0], ["C", "2a", 0.0226, 0.4172, 0.7331], ["C", "2a", 0.0463, 0.3267, 0.233], ["C", "2a", 0.0991, 0.3875, 0.9946], ["C", "2a", 0.1742, 0.0425, 0.5737], ["C", "2a", 0.2716, 0.3436, 0.0701], ["C", "2a", 0.3116, 0.126, 0.1086], ["C", "2a", 0.459, 0.0219, 0.4338], ["C", "2a", 0.4717, 0.03, 0.8521], ["C", "2a", 0.5123, 0.2356, 0.474], ["C", "2a", 0.533, 0.1331, 0.3084], ["C", "2a", 0.5727, 0.3989, 0.4304], ["C", "2a", 0.5807, 0.3499, 0.347], ["C", "2a", 0.7051, 0.2283, 0.1847], ["C", "2a", 0.9085, 0.1944, 0.2574], ["C", "2a", 0.9638, 0.2178, 0.959], ["H", "2a", 0.0304, 0.2707, 0.1646], ["H", "2a", 0.0399, 0.3583, 0.8013], ["H", "2a", 0.0713, 0.4456, 0.4629], ["H", "2a", 0.128, 0.3308, 0.7181], ["H", "2a", 0.1891, 0.2816, 0.2831], ["H", "2a", 0.2055, 0.2104, 0.6042], ["H", "2a", 0.3745, 0.4785, 0.0984], ["H", "2a", 0.4072, 0.1043, 0.9661], ["H", "2a", 0.4336, 0.1973, 0.8214], ["H", "2a", 0.5087, 0.2725, 0.5397], ["H", "2a", 0.6149, 0.4349, 0.9618], ["H", "2a", 0.6229, 0.4802, 0.312], ["H", "2a", 0.6618, 0.4053, 0.183], ["H", "2a", 0.6913, 0.187, 0.115], ["H", "2a", 0.831, 0.2504, 0.8988], ["H", "2a", 0.8843, 0.3605, 0.6814], ["H", "2a", 0.9235, 0.2476, 0.326], ["H", "2a", 0.8929, 0.1267, 0.4738], ["H", "2a", 0.9434, 0.014, 0.2631], ["P", "2a", 0.5381, 0.0484, 0.201], ["O", "2a", 0.5718, 0.2014, 0.7007]], "relaxed_in": "r²SCAN+rVV10", "starting_structure": "a measured one from the Crystallography Open Database"}, "ground_state": {"method": "r²SCAN+rVV10", "program": "dft", "energy_above_hull_meV_per_atom": 111, "magnetic_order": "none"}, "notes_on_the_results": {"notes": ["Among the atoms of O, Vzz lies along 2 different directions.", "By Löwdin's projections, O's p orbital along the axis of Vzz holds 1.55 electrons, and the two across it 1.77 each on average. These counts move charge from anions to cations, so they compare only between sites with like neighbours, and to about 0.03 electron. In our tests such counts followed large changes of a gradient, but not always those of about 10%.", "Where the asymmetry is near 1, Vzz's sign and axis say little.", "The remaining notes are on the crystal's structure and ground state.", "Its volume ends 5% smaller than in the measured structure from which it began. The calculation leaves out thermal and zero-point expansion."]}, "run_times": {"this_property": ["r²SCAN+rVV10 single point with electric field gradients (74 atoms, 60 k-points): 30 s on 16 vCPUs (AMD EPYC).", "r²SCAN+rVV10 single point (74 atoms, 60 k-points): 49 s on 16 vCPUs (AMD EPYC).", "Together these used 21 vCPU-minutes."]}}